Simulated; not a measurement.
{"formula": "CsPuHCl6", "space_group": "P1", "property": "orbital make-up of the electronic states", "method": {"name": "r²SCAN+U (U = 1 eV on Pu), with Löwdin's projections of the states", "program": "dft", "known_error": "We haven't tested it with a U on an f shell, and without a U another choice of orbitals often changes a share by 10 to 60% of itself, and typically moves a centre by 0.1 eV, or by 0.3 for an early metal's d and 0.7 for a metal's p."}, "notes": ["The DFT code projects the states on free atoms' orbitals, made orthogonal by Löwdin's method, and our own script averages over energy, so counts and shares are approximate.", "A shell's centre is the mean energy of the middle 80% of its filled states, over all its element's atoms, and its marks are the means around their 10% and 90% points. Its count includes its share of the bonds, so a formally empty shell has one too.", "Energies are from the valence-band top, and states are counted down to −12 eV, or −17 for Cs 5p, Pu 6d and Cl 3p. A shell may have gaps between its marks, so its centre is a mean and needn't be a level. Weight in a distant band can pull a mark far out, and the centre too.", "The U lowers the filled states of the shell that it acts on and raises the empty ones, so these figures depend on its size.", "In reality the 5f states of Pu are much changed by spin–orbit coupling and by correlation, which are left out, so their figures are only a rough guide.", "The shares of the highest filled and the lowest empty state are means over any states that are degenerate with them. Those within 0.3 eV can differ, since a flatter band nearby can outweigh that state.", "The rest of the states lies in shells that aren't named, such as most elements' outer s, or in no orbital, as between the atoms. Most metals' empty p shells aren't projected on, so their neighbours' counts and shares take in part of that weight.", "The empty d shell of Cs isn't projected on, so the other atoms' shares take in part of that weight.", "The d shell of Pu is wide enough to take in part of the neighbours' states, so its weight in the filled states can be too high.", "These states are calculated without spin–orbit coupling, which would split Cs 5p.", "The remaining notes are on the crystal's structure and ground state.", "r²SCAN+U can choose the wrong magnetic order, or give one to a crystal that really has none."], "caution": "The crystal's structure or ground state is in some doubt; see the notes after the results.", "structure": {"cell": {"a": 6.238, "b": 7.236, "c": 7.494, "alpha": 104.21, "beta": 90.55, "gamma": 112.37}, "sites": [["Cs", "1a", 0, 0, 0], ["Pu", "1a", 0.7733, 0.276, 0.5833], ["H", "1a", 0.3293, 0.5308, 0.5077], ["Cl", "1a", 0.0397, 0.486, 0.889], ["Cl", "1a", 0.1476, 0.5209, 0.4], ["Cl", "1a", 0.4916, 0.035, 0.7489], ["Cl", "1a", 0.5618, 0.1302, 0.2522], ["Cl", "1a", 0.5926, 0.556, 0.6639], ["Cl", "1a", 0.9846, 0.0306, 0.4962]], "relaxed_in": "r²SCAN+U (U = 1 eV on Pu)", "starting_structure": "a calculated one from the Alexandria database"}, "values": {"filled_shells": {"Cs 5p": {"electrons_per_atom": 6.0, "centre_eV": -5.96, "lower_mark_eV": -6.0, "upper_mark_eV": -5.9}, "Pu 6d": {"electrons_per_atom": 2.2, "centre_eV": null, "lower_mark_eV": null, "upper_mark_eV": -1.2}, "Pu 5f": {"electrons_per_atom": 4.8, "centre_eV": -1.47, "lower_mark_eV": -2.1, "upper_mark_eV": -0.2}, "H 1s": {"electrons_per_atom": 0.5, "centre_eV": -5.51, "lower_mark_eV": -5.6, "upper_mark_eV": -5.2}, "Cl 3p": {"electrons_per_atom": 5.4, "centre_eV": -1.34, "lower_mark_eV": -2.9, "upper_mark_eV": -0.3}}, "shares_within_0.3_eV_of_the_valence_band_top_percent": {"Cl 3p": 77, "Pu 5f": 21, "the rest": 2}, "shares_within_0.3_eV_of_the_conduction_band_bottom_percent": {"Pu 5f": 87, "Cl 3p": 11, "the rest": 2}, "shares_of_the_highest_filled_state_percent": {"Cl 3p": 66, "Pu 5f": 32, "Pu 6d": 1, "the rest": 2}, "shares_of_the_lowest_empty_state_percent": {"Pu 5f": 94, "Cl 3p": 5, "the rest": 1}, "other_spins_edge_below_the_valence_band_top_eV": 0.26, "other_spins_edge_above_the_conduction_band_bottom_eV": 1.03, "top_and_bottom_have_opposite_spins": false}, "ground_state": {"method": "r²SCAN+U", "program": "dft", "energy_above_hull_meV_per_atom": 39, "magnetic_order": "ferromagnetic", "kind_of_order_is_decided_in_this_method": false}, "notes_on_the_results": {"notes": ["Part of Pu 6d lies far down, among the s bands, which pull its lower mark down to −13.6 eV, and can pull its centre too, which comes out at −4.43 eV, so neither is given as a value.", "The highest energy at which Cs 5p holds most of the states is −5.89 eV, and the next band begins 0.30 eV above that.", "The remaining notes are on the crystal's structure and ground state.", "The ground state's moments on plutonium are the spins alone, without the orbital moments that spin–orbit coupling brings. The real moments on plutonium, and their order, may be quite different, or they may vanish.", "The magnetic order is undecided, since the lowest states are too close to rank with confidence.", "The electrons with a U may settle in several states, and this is the lowest that a search found in this cell."]}, "run_times": {"this_property": ["r²SCAN+U single point with density of states (9 atoms, 80 k-points, 720-point k-mesh for the density of states, spin-polarised): 5.5 min on 16 vCPUs (Intel Xeon)."]}}